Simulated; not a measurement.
{"formula": "LaAl2", "space_group": "Fd-3m", "property": "relaxed structure and ground state", "method": {"name": "LDA", "program": "dft", "in_general": "The crystal is relaxed with density functional theory in a plane-wave PAW code, using LDA, the local density approximation, with spin. DFT starts from a learned potential's guess (PET-MAD or PET-OMat) where that lies near the starting structure, and from the starting structure too where the guess goes far. A few collinear magnetic orders are tried wherever a moment survives, and the relaxation keeps the starting symmetry unless such an order lowers it. All this is at 0 K, for perfectly ordered crystals, without zero-point energy, spin–orbit coupling, a Hubbard U or long-range dispersion forces.", "caveats": ["Its PAW files were made for PBE, and in tests two programs' LDA formation energies typically differed by 0.01 eV per atom, and by 0.02 in oxides."]}, "values": {"volume_Å3_per_atom": 21.27, "density_g_per_cm3": 5.02, "formation_energy_eV_per_atom": -0.499, "band_gap_eV": 0.0, "magnetic_order": "none"}, "structure": {"origin_choice": 2, "cell": {"a": 7.992}, "sites": [["La", "8a", 0.125, 0.125, 0.125], ["Al", "16d", 0.5, 0.5, 0.5]], "relaxed_in": "LDA", "starting_structure": "a calculated one from the Materials Project", "before_relaxation": {"space_group": "Fd-3m", "origin_choice": 2, "cell": {"a": 8.129}, "sites": [["La", "8a", 0.125, 0.125, 0.125], ["Al", "16d", 0.5, 0.5, 0.5]]}}, "notes_on_the_results": {"notes": ["Relaxed LaAl₂: space group Fd-3m, 6 atoms in the primitive cell, 21.27 Å³ per atom, 5.02 g/cm³", "Neighbours: La has 12 Al at 3.31 Å and 4 La at 3.46 Å. Al has 6 Al at 2.83 Å and 6 La at 3.31 Å [icosahedron].", "Formation energy: −0.499 eV per atom, from double hcp La (space group P6_3/mmc) and fcc Al (space group Fm-3m).", "Magnetism: no moments. No lower state came from starting with parallel or opposed spins.", "Band gap (LDA): none, so it is a metal. The density of states at the Fermi level, averaged over about 0.1 eV, is 0.65 per eV per atom."]}, "run_times": {"this_calculation": ["LDA single point, 16 runs: from 4 s (6 atoms, 4×4×4 k-mesh, spin-polarised) to 21 s (12 atoms, 216 k-points, spin-polarised, light settings) on 4 vCPUs (Intel Xeon), summing to 2.6 min.", "LDA relaxation (6 atoms, 7×7×7 k-mesh, 4 steps): 4 s on 4 vCPUs (Intel Xeon).", "LDA single point with band energies (6 atoms, 7×7×7 k-mesh, bands at 72 k-points): 6 s on 4 vCPUs (Intel Xeon).", "Together these used 11 vCPU-minutes."]}}